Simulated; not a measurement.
{"formula": "KAcAu2As2", "space_group": "P-3m1", "property": "band gap", "method": {"name": "HSE06, without phonons or spin–orbit coupling, but for the values that name the coupling", "program": "dft", "known_error": "In our tests HSE06 closed several narrow gaps, of up to 0.3 eV, and an optical one of 0.75 eV. A zero can also be false where the real crystal has a lower symmetry."}, "notes": ["The change that spin–orbit coupling makes to the gap is from HSE06 made self-consistent with it.", "A gap that the coupling opens usually lies between inverted bands."], "caution": "The crystal's structure or ground state is in some doubt; see the notes after the results.", "values": {"band_gap_eV": 0.0, "band_gap_with_spin_orbit_eV": 0.1}, "structure": {"cell": {"a": 4.501, "c": 8.887}, "sites": [["K", "1a", 0, 0, 0], ["Ac", "1b", 0, 0, 0.5], ["Au", "2d", "1/3", "2/3", 0.2628], ["As", "2d", "1/3", "2/3", 0.728]], "relaxed_in": "r²SCAN+rVV10", "starting_structure": "a calculated one from the Alexandria database"}, "ground_state": {"method": "r²SCAN+rVV10", "program": "dft", "energy_above_hull_meV_per_atom": 0, "band_gap_eV": 0.0, "band_gap_with_spin_orbit_eV": 0.0, "magnetic_order": "none"}, "notes_on_the_results": {"notes": ["The valence and conduction bands overlap, by at least 0.11 eV.", "The remaining notes are on the crystal's structure and ground state.", "The ground state's bands, in r²SCAN+rVV10, touch or overlap only slightly, and that functional can close a real gap."]}, "run_times": {"this_property": ["HSE06 single point with band energies (6 atoms, 108 k-points, bands at 7 k-points): 41 s on 16 vCPUs (Intel Xeon).", "HSE06+SOC single point with band energies, 5 runs (6 atoms, 108 k-points): from 49 min (bands at 2 k-points) to 2.1 h (bands at 21 k-points) on 32 vCPUs (Intel Xeon), summing to 6.4 h.", "Together these used 206 vCPU-hours."]}}